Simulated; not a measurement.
{"formula": "RbTlH2Cl4", "space_group": "I422", "property": "relaxed structure and formation energy", "method": {"name": "r²SCAN+rVV10", "program": "our DFT code"}, "notes": ["The values with spin–orbit coupling rest on a further run, with no atom moved. All the others leave it out. In our tests on six compounds, our DFT code and VASP differed by 0.01 eV per atom on average in the coupling's effect on the formation energy.", "The hull is built from a list of measured and predicted phases of these elements, in the same method. Most of those were relaxed by a learned potential and then loosely by DFT, which in a few left the potential's cell as it was.", "Without spin–orbit coupling, which lowers free atoms of Tl, Pb, Bi and Po, the cohesive energy is too high.", "The formation energy leaves out zero-point energy, which matters with so much hydrogen.", "The formation energy is relative to bcc Rb, hcp Tl, H₂ molecules and Cl₂ molecules.", "Our list of phases has no other structure of this formula, so none was compared.", "Without spin–orbit coupling, the gap in r²SCAN+rVV10 of a halide of Tl or Pb is typically about 10% too narrow.", "With spin–orbit coupling a gap in r²SCAN+rVV10 is usually too narrow, so it needn't be nearer the real one than the gap without."], "caution": "Some of these results are doubtful; see the notes after them.", "values": {"formation_energy_eV_per_atom": -1.217, "energy_above_hull_meV_per_atom": 1, "cohesive_energy_eV_per_atom": 2.85, "band_gap_eV": 4.54, "gap_is_direct": false, "least_direct_gap_eV": 4.74, "density_g_per_cm3": 3.68, "volume_Å3_per_atom": 24.44, "magnetic_order": "none", "formation_energy_with_spin_orbit_eV_per_atom": -1.193, "band_gap_with_spin_orbit_eV": 3.93, "least_direct_gap_with_spin_orbit_eV": 4.09, "dimensions_of_bonding": 3, "is_polar": false, "nearest_neighbours_Å": {"H–Cl": 1.55, "Rb–Cl": 3.31, "Tl–Cl": 3.31}, "neighbours": {"Rb": "8 Cl at 3.31 Å [RbCl₈ square antiprism]", "Tl": "8 Cl at 3.31 Å [TlCl₈ square antiprism]", "H": "2 Cl at 1.55 Å (180° apart)", "Cl": "1 H at 1.55 Å, 2 Rb at 3.31 Å and 2 Tl at 3.31 Å"}, "shortest_distances_of_other_pairs_Å": {"Rb–Tl": 3.97}, "lowest_mixture_of_other_formulas": [{"formula": "RbHCl2", "space_group": "I4/mcm", "share_of_atoms": 0.5, "formation_energy_eV_per_atom": -1.505, "structure_is_from": "OQMD"}, {"formula": "TlHCl2", "space_group": "I4/mcm", "share_of_atoms": 0.5, "formation_energy_eV_per_atom": -0.93, "structure_is_by_analogy": true}], "energy_above_that_mixture_meV_per_atom": 1}, "structure": {"cell": {"a": 7.017, "c": 7.941}, "sites": [["Rb", "2a", 0, 0, 0], ["Tl", "2b", 0, 0, 0.5], ["H", "4d", 0, 0.5, 0.25], ["Cl", "8j", 0.1567, 0.6567, 0.25]], "relaxed_in": "r²SCAN+rVV10", "before_relaxation": {"source": "a guess, made by putting other elements into another crystal's structure, and relaxing or resizing it with learned potentials", "space_group": "I422", "cell": {"a": 7.046, "c": 8.187}, "sites": [["Rb", "2a", 0, 0, 0], ["Tl", "2b", 0, 0, 0.5], ["H", "4d", 0, 0.5, 0.25], ["Cl", "8j", 0.1562, 0.6562, 0.25]]}}, "notes_on_the_results": {"notes": ["A learned potential took the relaxation's first steps, and DFT finished it. Its relaxation looked for no distortion of lower symmetry, except any that an order of spins or orbitals brings. A separate calculation of its harmonic phonons, in the same method, gave an imaginary mode. That may mean that the crystal would distort at 0 K. These values are for the structure as given.", "Through its 8 Cl, Tl shares corners with 8 Tl. That count leaves out Rb.", "The relaxed crystal is itself among the listed phases, one built by analogy with a form of RbKH₂Cl₄.", "No moments survive from a start with parallel spins.", "The band gap is indirect, from the zone-boundary point k = (0, 0, 1) to the zone-boundary point k = (0.5, 0.5, 0). The least direct gap lies at the zone-boundary point k = (0, 0, 1). Here k is in the reciprocal axes of the conventional cell."], "on_the_method": {"known_error": "On compounds with a large volume per atom in our tests, it missed measured formation enthalpies by 0.06 eV per atom and volumes by 1.7% on average. Its competing phases and elements may have used any of our builds. Put on one zero, their energies agreed within 0.13 meV per atom in nine of ten, but about one magnetic run in fifty ended in another state."}}, "run_times": {"relaxation_and_ground_state": ["The learned potential PET-MAD, first guess at the structure, which DFT may not use (8 atoms): 8 s on 4 vCPUs (AMD EPYC).", "Our DFT code, r²SCAN+rVV10 single point, 3 runs (8 atoms): from 6 s (3×3×3 k-mesh) to 9 s (75 k-points, spin-polarised) on 4 vCPUs (AMD EPYC), summing to 23 s.", "Our DFT code, r²SCAN+rVV10 relaxation (8 atoms, 75 k-points, 5 steps): 11 s on 4 vCPUs (AMD EPYC).", "Our DFT code, r²SCAN+rVV10 single point with band energies, 3 runs (8 atoms, 75 k-points): from 8 s (bands at 15 k-points) to 11 s (bands at 59 k-points) on 4 vCPUs (AMD EPYC), summing to 28 s.", "Our DFT code, r²SCAN+rVV10+SOC single point with band energies (8 atoms, 3×3×3 k-mesh, bands at 9 k-points): 13 s on 4 vCPUs (AMD EPYC).", "Our DFT code, r²SCAN+rVV10+SOC single point with band energies (8 atoms, 3×3×3 k-mesh, with a search for the band edges over many further k-points): 6 s on 16 vCPUs (AMD EPYC).", "Together these used 7.1 vCPU-minutes."]}}